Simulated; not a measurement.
{"material": "amorphous SiO₂/largely crystalline HfO₂ with an oxide layer of 75% Li and 25% Ta", "family": "dipole layers between amorphous silica and largely crystalline hafnia", "design": {"dopant": "Ta", "codopant": "Li", "share": 75}, "added_cations_1e14_per_cm2": {"Li": 5.44, "Ta": 1.81}, "method": "Learned potentials made this structure. NEP89 quenched the two films, and PET-MAD relaxed them, and then, with every mass set to 25 u, melted the middle of the stack at 5000 K, held it at 3200 K for 4.5 ps, cooled it to 1400 K in 9 ps and then to 100 K, and relaxed it. r²SCAN at 500 eV (PAW, Γ point, dipole correction) then relaxed it for up to 12 steps, towards 0.12 eV/Å. Atoms tagged 0 stayed where the potentials put them, and those tagged 2 moved as one body. The undoped stacks' and crystalline oxides' values were calculated beforehand in the DFT code, with the same PAW files. A threshold shift is the vacuum step of a blank, which is the same stack with a layer of HfO₂, less this stack's.", "check_against_measurements": "This method missed its check: for six elements, differences between mean shifts were 0.32 V off, where 0.25 was allowed and predicting no change gives 0.44. That supports a large change's direction, and not its size. The other quantities are unchecked. No measured shift was compared for Li.", "limits": "There is no silicon channel, gate metal or fixed charge, and the layer was put at the interface by hand. The potentials have no explicit long-range electrostatics. PET-MAD's energies favour large dipoles more than r²SCAN's do, so it probably exaggerates differences between layers. The slab's free faces can set its gap. The melt's height is fixed by an assumed volume for each oxide, which the added thickness mostly repeats.", "note": "This is one small glass. Its step scatters from glass to glass by 0.6 to 1.2 V, depending on the layer, so only the mean of many is a prediction. A state's shares are as the DFT code divides it among the atoms, and another division would give other shares.", "zero_of_the_shifts": "The blank only adds HfO₂ to HfO₂, which should shift nothing, yet its vacuum step lies 0.26 ± 0.05 V from that of the stack with no layer, for an unknown cause. So the zero of these shifts is unsure by about that much, and those from the blank were mostly more negative than the measured ones.", "threshold_shift_of_all_cells_V": {"mean": -0.899, "standard_error": 0.077, "cells": 127, "mean_from_the_stack_with_no_layer": -0.644}, "r2SCAN": {"vacuum_step_hafnia_less_silica_eV": -0.882, "slab_gap_eV": 4.05, "highest_filled_state_shares": {"O": 0.93, "Si": 0.0, "Hf": 0.06, "Ta": 0.0, "Li": 0.0}, "lowest_empty_state_shares": {"O": 0.36, "Si": 0.02, "Hf": 0.04, "Ta": 0.57, "Li": 0.02}, "threshold_shift_V": -0.484, "largest_force_left_eV_per_angstrom": 0.101, "dopants": {"Li": {"effective_coordination_number": 2.98, "oxygen_bond_angstrom": 1.986, "share_of_its_oxygens_on_Si": 0.71, "share_of_its_oxygens_on_Hf": 0.43}, "Ta": {"effective_coordination_number": 4.46, "oxygen_bond_angstrom": 1.921, "share_of_its_oxygens_on_Si": 0.33, "share_of_its_oxygens_on_Hf": 0.33}}, "Si_O_Si_bridges": 42, "oxygens_on_one_Si": 12, "O_O_bonds": 0}, "structure_from_the_learned_potentials": {"cell_angstrom": [10.5, 10.5, 28.0], "elements": "O O O O O Si Si O Si Si Si Si O O O O O O Si O O O Si O Si Si O Si Si O O O O O O Si O O O O Si O O O O Si Si Si O O O Si Si Si O O O O O O O Si O O O Si O O Si Si O O Hf O O O Hf Hf O O O O Hf O O Hf O O Hf O Hf O O O Hf O O O O O Hf Hf O O O O O O O Hf O O O O O O O Hf Hf Hf Hf O O O O O Hf O O Hf Hf O O Hf Hf O O Hf Hf O Hf Hf O O Ta O Li O O Li Li O O Li Li Ta Li O O O", "tags": "0001110111010010110000111011001110100011000101001010110000100111100011111221121121211121112222111222211222222112111211222111222222121121121112211111111111111111", "positions_angstrom": [[0.65, 7.372, 8.634], [7.923, 1.244, 8.862], [8.606, 9.774, 5.849], [0.11, 3.505, 12.447], [0.797, 9.411, 10.473], [6.586, 6.806, 9.921], [7.054, 9.508, 6.292], [4.982, 6.726, 9.754], [8.125, 2.833, 9.213], [6.023, 4.131, 11.134], [3.577, 5.791, 7.224], [3.077, 7.678, 12.138], [9.646, 9.429, 8.157], [1.666, 3.479, 5.297], [6.81, 8.27, 10.565], [0.365, 2.667, 7.395], [0.507, 1.295, 11.255], [2.844, 6.354, 11.21], [6.63, 6.561, 7.027], [2.725, 1.775, 6.919], [2.504, 6.864, 6.625], [7.392, 6.573, 8.472], [2.018, 4.759, 15.669], [8.542, 1.901, 12.327], [6.915, 9.046, 11.998], [6.426, 0.661, 8.6], [5.306, 0.337, 9.737], [9.822, 2.386, 11.564], [10.016, 9.482, 6.589], [9.395, 3.806, 5.525], [9.438, 3.069, 10.11], [6.927, 5.572, 10.992], [3.867, 8.737, 11.169], [0.58, 0.2, 6.406], [5.74, 10.264, 12.078], [1.262, 1.297, 7.409], [8.175, 3.65, 7.838], [7.003, 2.709, 5.598], [6.764, 3.147, 10.052], [4.502, 4.37, 10.571], [0.353, 3.848, 6.249], [1.536, 0.612, 8.837], [5.041, 6.431, 7.316], [3.044, 0.561, 11.037], [3.737, 4.37, 6.478], [5.502, 7.376, 14.191], [5.783, 1.675, 5.908], [3.136, 2.977, 5.913], [8.408, 9.581, 12.137], [4.432, 2.27, 5.18], [10.423, 0.239, 16.809], [7.929, 3.869, 6.251], [3.754, 5.705, 10.04], [1.528, 0.405, 10.425], [6.676, 9.743, 7.865], [6.801, 7.912, 6.122], [5.627, 1.62, 7.542], [6.175, 0.134, 5.466], [5.525, 8.319, 15.51], [0.434, 5.36, 6.865], [0.163, 8.031, 6.172], [10.319, 8.528, 9.379], [9.508, 7.827, 10.568], [6.007, 3.434, 12.545], [4.047, 7.359, 13.415], [0.928, 6.899, 7.078], [2.892, 5.455, 8.656], [7.207, 5.324, 6.14], [4.467, 10.229, 10.982], [10.325, 3.829, 14.005], [1.064, 4.873, 14.334], [8.237, 9.012, 16.626], [10.191, 2.493, 17.23], [1.509, 0.148, 20.807], [10.254, 8.253, 22.817], [5.115, 3.693, 17.291], [7.57, 4.957, 15.4], [3.256, 1.564, 21.29], [5.089, 6.369, 17.242], [10.17, 3.863, 18.91], [6.758, 0.194, 22.762], [1.61, 1.849, 17.402], [10.254, 6.813, 21.293], [6.976, 9.326, 18.825], [7.947, 6.314, 16.888], [8.544, 5.269, 18.66], [5.005, 7.927, 21.003], [2.2, 9.131, 17.435], [1.293, 0.005, 18.508], [3.115, 3.589, 15.59], [5.006, 9.4, 22.392], [8.517, 5.399, 20.807], [3.256, 0.195, 22.763], [8.503, 7.925, 21.005], [3.488, 2.491, 17.375], [3.376, 1.041, 19.055], [8.528, 3.886, 17.023], [6.752, 8.253, 22.82], [5.005, 2.679, 21.0], [6.757, 5.444, 22.762], [5.006, 4.15, 22.39], [1.267, 5.045, 18.811], [10.148, 1.362, 19.13], [10.259, 5.444, 22.767], [3.256, 5.445, 22.765], [3.257, 8.255, 22.818], [8.517, 0.147, 20.807], [1.508, 5.397, 20.808], [10.258, 0.193, 22.765], [6.61, 7.825, 17.462], [10.169, 2.632, 15.078], [8.506, 2.676, 21.005], [3.056, 6.57, 19.026], [10.296, 9.265, 19.01], [7.553, 0.432, 14.679], [1.505, 7.926, 21.006], [6.718, 3.199, 15.364], [3.329, 7.555, 17.31], [3.254, 6.815, 21.292], [6.753, 6.814, 21.293], [1.506, 9.4, 22.392], [6.868, 4.062, 18.947], [6.742, 1.381, 19.155], [10.112, 9.558, 14.106], [5.011, 0.152, 20.807], [10.258, 3.003, 22.814], [8.506, 9.399, 22.392], [6.754, 3.004, 22.816], [1.509, 2.676, 21.003], [1.508, 4.149, 22.392], [8.74, 10.336, 18.676], [3.258, 3.004, 22.817], [5.152, 1.139, 17.006], [5.044, 5.076, 18.728], [6.755, 1.566, 21.291], [10.278, 6.413, 19.096], [6.599, 7.975, 13.15], [8.509, 4.149, 22.392], [5.212, 0.043, 18.752], [6.798, 6.606, 19.173], [6.82, 2.618, 17.43], [10.257, 1.563, 21.29], [5.007, 5.4, 20.806], [3.136, 3.984, 18.743], [10.115, 8.611, 12.382], [0.957, 4.41, 16.862], [8.596, 5.734, 12.315], [2.468, 6.301, 15.93], [9.684, 7.059, 13.111], [5.175, 3.814, 14.248], [0.962, 6.806, 14.099], [5.998, 5.858, 14.504], [1.62, 8.132, 12.688], [5.924, 10.319, 15.414], [7.853, 2.2, 14.08], [9.043, 10.269, 15.52], [6.767, 1.68, 11.995], [8.352, 1.275, 17.069], [8.918, 4.684, 13.997], [4.781, 8.796, 17.951]]}, "structure_after_r2SCAN": {"cell_angstrom": [10.5, 10.5, 28.0], "elements": "O O O O O Si Si O Si Si Si Si O O O O O O Si O O O Si O Si Si O Si Si O O O O O O Si O O O O Si O O O O Si Si Si O O O Si Si Si O O O O O O O Si O O O Si O O Si Si O O Hf O O O Hf Hf O O O O Hf O O Hf O O Hf O Hf O O O Hf O O O O O Hf Hf O O O O O O O Hf O O O O O O O Hf Hf Hf Hf O O O O O Hf O O Hf Hf O O Hf Hf O O Hf Hf O Hf Hf O O Ta O Li O O Li Li O O Li Li Ta Li O O O", "tags": "0001110111010010110000111011001110100011000101001010110000100111100011111221121121211121112222111222211222222112111211222111222222121121121112211111111111111111", "positions_angstrom": [[0.65, 7.372, 8.634], [7.923, 1.244, 8.862], [8.606, 9.774, 5.849], [0.175, 3.588, 12.35], [0.786, 9.432, 10.45], [6.566, 6.844, 9.899], [7.054, 9.508, 6.292], [4.964, 6.759, 9.742], [8.138, 2.834, 9.21], [6.049, 4.173, 11.128], [3.577, 5.791, 7.224], [3.059, 7.752, 12.085], [9.646, 9.429, 8.157], [1.666, 3.479, 5.297], [6.801, 8.34, 10.46], [0.365, 2.667, 7.395], [0.496, 1.292, 11.274], [2.842, 6.387, 11.212], [6.63, 6.561, 7.027], [2.725, 1.775, 6.919], [2.504, 6.864, 6.625], [7.392, 6.573, 8.472], [1.936, 5.011, 15.56], [8.558, 2.035, 12.288], [6.921, 9.105, 11.896], [6.426, 0.661, 8.6], [5.289, 0.365, 9.716], [9.855, 2.45, 11.522], [10.016, 9.482, 6.589], [9.395, 3.806, 5.525], [9.495, 3.062, 10.036], [6.924, 5.631, 10.982], [3.822, 8.773, 11.055], [0.58, 0.2, 6.406], [5.704, 10.272, 12.05], [1.262, 1.297, 7.409], [8.175, 3.65, 7.838], [7.003, 2.709, 5.598], [6.796, 3.192, 10.051], [4.523, 4.402, 10.567], [0.353, 3.848, 6.249], [1.536, 0.612, 8.837], [5.041, 6.431, 7.316], [3.031, 0.604, 11.039], [3.737, 4.37, 6.478], [5.53, 7.511, 14.081], [5.783, 1.675, 5.908], [3.136, 2.977, 5.913], [8.387, 9.708, 12.026], [4.432, 2.27, 5.18], [10.378, 0.53, 16.694], [7.929, 3.869, 6.251], [3.752, 5.724, 10.043], [1.521, 0.426, 10.424], [6.676, 9.743, 7.865], [6.801, 7.912, 6.122], [5.627, 1.62, 7.542], [6.175, 0.134, 5.466], [5.633, 8.536, 15.324], [0.434, 5.36, 6.865], [0.163, 8.031, 6.172], [10.305, 8.518, 9.388], [9.504, 7.837, 10.594], [6.024, 3.478, 12.54], [4.061, 7.521, 13.349], [0.928, 6.899, 7.078], [2.892, 5.455, 8.656], [7.207, 5.324, 6.14], [4.441, 10.259, 10.948], [10.299, 4.006, 13.863], [1.004, 5.081, 14.211], [8.221, 9.262, 16.502], [10.133, 2.752, 17.12], [1.419, 0.426, 20.679], [10.163, 8.531, 22.689], [5.057, 3.962, 17.191], [7.595, 5.162, 15.27], [3.166, 1.842, 21.163], [4.982, 6.653, 17.112], [10.106, 4.136, 18.818], [6.668, 0.472, 22.634], [1.546, 2.135, 17.307], [10.164, 7.091, 21.166], [6.879, 9.582, 18.673], [7.866, 6.555, 16.75], [8.476, 5.544, 18.537], [4.915, 8.205, 20.876], [2.118, 9.403, 17.371], [1.212, 0.286, 18.407], [3.051, 3.859, 15.5], [4.916, 9.678, 22.264], [8.426, 5.677, 20.68], [3.165, 0.473, 22.636], [8.412, 8.203, 20.878], [3.424, 2.77, 17.277], [3.302, 1.318, 18.939], [8.487, 4.145, 16.921], [6.662, 8.531, 22.692], [4.915, 2.956, 20.872], [6.667, 5.721, 22.635], [4.916, 4.428, 22.263], [1.183, 5.306, 18.701], [10.046, 1.641, 19.002], [10.168, 5.722, 22.639], [3.166, 5.723, 22.637], [3.166, 8.533, 22.69], [8.427, 0.425, 20.68], [1.418, 5.675, 20.68], [10.168, 0.471, 22.637], [6.546, 8.088, 17.301], [10.105, 2.843, 14.97], [8.416, 2.954, 20.877], [2.969, 6.866, 18.912], [10.208, 9.548, 18.905], [7.49, 0.667, 14.539], [1.415, 8.204, 20.879], [6.7, 3.439, 15.28], [3.23, 7.818, 17.202], [3.164, 7.093, 21.165], [6.663, 7.092, 21.166], [1.416, 9.678, 22.265], [6.81, 4.331, 18.831], [6.66, 1.632, 19.03], [10.097, 9.845, 14.006], [4.92, 0.429, 20.679], [10.168, 3.281, 22.687], [8.416, 9.677, 22.265], [6.664, 3.282, 22.688], [1.418, 2.954, 20.876], [1.418, 4.427, 22.264], [8.649, 10.604, 18.567], [3.168, 3.282, 22.689], [5.084, 1.413, 16.887], [4.99, 5.362, 18.603], [6.665, 1.844, 21.164], [10.194, 6.683, 18.967], [6.658, 7.969, 12.996], [8.419, 4.427, 22.264], [5.128, 0.294, 18.615], [6.7, 6.874, 19.033], [6.754, 2.882, 17.329], [10.167, 1.84, 21.163], [4.917, 5.678, 20.678], [3.063, 4.273, 18.624], [10.117, 8.795, 12.378], [0.865, 4.669, 16.742], [8.632, 6.04, 12.193], [2.349, 6.571, 15.804], [9.672, 7.298, 13.208], [5.155, 4.028, 14.201], [0.968, 7.027, 14.108], [5.95, 5.988, 14.443], [1.623, 8.243, 12.655], [5.844, 10.584, 15.28], [7.81, 2.468, 13.995], [8.982, 10.554, 15.419], [6.774, 1.699, 12.058], [8.277, 1.519, 16.928], [8.884, 4.841, 13.795], [4.706, 9.106, 17.68]]}, "run_times": ["melt and quench of 2 cells with the learned potential PET-MAD, 64 runs (160 atoms): 2,686 to 5,239 s each on 4 vCPUs (AMD EPYC, Intel Xeon).", "r²SCAN relaxation, 127 runs (160 atoms): 99 to 911 s each on 16 vCPUs (AMD EPYC, Intel Xeon).", "HSE06 single point, 3 runs (160 atoms): 622 to 738 s each on 16 vCPUs (Intel Xeon)."]}